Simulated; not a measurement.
{"formula": "ScNpO4(OH)2", "space_group": "P-1", "property": "refractive index and optical absorption", "method": {"name": "r²SCAN by independent particles, moved to HSE06's gap, without excitons, local fields, phonons or spin–orbit coupling", "program": "dft", "known_error": "In our tests on 54 crystals with direct gaps over 1.2 eV, it missed the refractive index measured below the gap by 3% on average, while Abbe numbers were about a quarter too high, and absorption near the edge was often only half the measured."}, "notes": ["The onsets share the error of HSE06's gap. In our three tests on gaps that end in an empty f level, HSE06 without spin–orbit coupling lay 0 to 1.1 eV above the measured optical gap.", "Coordinates of k are in the reciprocal axes of the conventional cell.", "The remaining notes are on the crystal's structure and ground state.", "Where empty 5f levels set the gap, that in r²SCAN can be far narrower than a hybrid functional's, and we haven't tested it against measurement.", "With spin–orbit coupling a gap in r²SCAN is usually too narrow, so it needn't be nearer the real one than the gap without."], "caution": "Some of these results are doubtful; see the notes after them.", "structure": {"cell": {"a": 5.049, "b": 5.215, "c": 5.631, "alpha": 62.97, "beta": 89.53, "gamma": 63.61}, "sites": [["Sc", "1a", 0, 0, 0], ["Np", "1f", 0.5, 0, 0.5], ["O", "2i", 0.0782, 0.5193, 0.24], ["O", "2i", 0.2683, 0.8579, 0.7415], ["O", "2i", 0.382, 0.8737, 0.269], ["H", "2i", 0.1021, 0.503, 0.7619]], "relaxed_in": "r²SCAN", "starting_structure": "a calculated one from the Alexandria database"}, "values": {"refractive_index_at_long_wavelengths": 2.04, "electronic_permittivity": 4.16, "refractive_index_at_589_nm": 2.11, "refractive_index_at_589_nm_by_polarisation": {"at 56° from b": 1.88, "at 23° from a": 2.2, "at 13° from c": 2.22}, "birefringence_at_long_wavelengths": 0.315, "birefringence_at_589_nm": 0.345, "abbe_number": 20, "onset_of_direct_absorption_at_1_per_μm_eV": 3.28, "onset_above_band_gap_eV": 0.29, "onset_of_direct_absorption_at_10_per_μm_eV": 4.27, "direct_absorption_at_589_nm_per_μm": 0, "efficiency_of_an_ideal_solar_cell_0.5_μm_thick_by_direct_absorption_percent": 2.2}, "ground_state": {"method": "r²SCAN", "program": "dft", "energy_above_hull_meV_per_atom": 59, "magnetic_order": "none"}, "notes_on_the_results": {"notes": ["Every transition is moved up by 1.76 eV, which makes the least direct gap 2.99 eV, as in HSE06. That is also its band gap.", "The transition across r²SCAN's least direct gap, at the zone-boundary point k = (0.5, 0.5, 0), is forbidden or nearly so: its Kane energy 2|p|²/m is under 0.01 eV. No transition at that point up to 3.0 eV higher has a mean Kane energy of 1 eV.", "Some polarisation reaches 1 per μm at 3.14 eV, and at 3.73 eV all of them do, a spread of 0.59 eV. The first polarisation lies at 39° from c and the last at 58° from b, 89° apart. In between, the strongest absorption falls back to 1.1 per μm, at 3.61 eV.", "Up to 10 eV, the mean ε₂, smoothed by 0.1 eV, has peaks of 4.4 at 4.5 eV, 4.2 at 6.8 eV and 4.8 at 8.3 eV.", "Sunlight (AM1.5G) offers 1.9 mA/cm² above the band gap of 2.99 eV, of which a film 500 nm thick on a mirror, with no reflection at its front, absorbs 0.9. With only the radiative loss of a perfect absorber with that gap, a film's efficiency would be 2.2%. That is as uncertain as the absorption near the edge.", "The shift exceeds the gap that it corrects, so the strength of the absorption near the edge is uncertain. With an empty 5f shell, the real absorption can begin far under HSE06's gap. UO₃'s begins about 1 eV under it (Wei et al., Chem. Sci. 16, 6744, 2025), and uranyl salts absorb from 2.5 eV (Skrodzki et al., Sci. Rep. 8, 11629, 2018), though our HSE06 gives UO₂F₂ a gap of 5.0 eV. If p, d or f levels of Np form a band edge, spin–orbit coupling mixes them, which can brighten a weak or forbidden transition, though not one that parity forbids, and can shrink the spread between polarisations. r²SCAN misplaces the f levels of Np, so the transitions from or to them are unreliable.", "Spin–orbit coupling, which is left out, narrows the least direct gap by 0.25 eV, and may move the onsets by as much. The Abbe number would be lower, with the edge so near to blue light."]}, "run_times": {"this_property": ["HSE06 single point with band energies (10 atoms, 150 k-points, bands at 7 k-points): 65 s on 16 vCPUs (AMD EPYC).", "r²SCAN single point with independent-particle optics, 2 runs (10 atoms, 150 k-points): 24 s (1 k-point for the optics, 31 empty bands) and 2.4 min (45 empty bands, k·p interpolation between the k-points) on 4 vCPUs.", "Together these used 29 vCPU-minutes."]}}